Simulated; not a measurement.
{"formula": "NiCoO3", "space_group": "P-1", "property": "band gap", "method": {"name": "HSE06, without phonons or spin–orbit coupling", "program": "dft", "known_error": "In our tests on 44 magnetic insulators of 3d metals, HSE06 missed the measured gap, mostly an edge of absorption, by 0.7 eV on average, and was usually too wide."}, "notes": ["Whether the gap is direct is judged in the zone of the magnetic cell, which is twice as large as the crystal's primitive cell and folds its bands.", "The remaining notes are on the crystal's structure and ground state.", "r²SCAN+U can choose the wrong magnetic order, or give one to a crystal that really has none."], "caution": "The crystal's structure or ground state is in some doubt; see the notes after the results.", "structure": {"cell": {"a": 4.829, "b": 4.831, "c": 5.248, "alpha": 116.44, "beta": 90.66, "gamma": 119.27}, "sites": [["Ni", "2i", 0.146, 0.289, 0.4348], ["Co", "2i", 0.3372, 0.6858, 0.0261], ["O", "2i", 0.0612, 0.787, 0.2265], ["O", "2i", 0.276, 0.8208, 0.7633], ["O", "2i", 0.45, 0.5082, 0.2339]], "relaxed_in": "r²SCAN+U (U = 2.4 eV on Ni and 2.3 eV on Co)", "starting_structure": "a calculated one from the Materials Project"}, "values": {"band_gap_eV": 2.02, "gap_type": "indirect", "least_direct_gap_eV": 2.11, "sizes_of_the_largest_moments_within_atomic_spheres_μB": {"Ni": 1.65, "Co": 0.91}}, "ground_state": {"method": "r²SCAN+U", "program": "dft", "energy_above_hull_meV_per_atom": 67, "band_gap_eV": 1.03, "magnetic_order": "antiferromagnetic"}, "notes_on_the_results": {"notes": ["The remaining notes are on the crystal's structure and ground state.", "The crystal's relaxation began in space group P1 with 10 atoms in the primitive cell, and ended within 0.03 Å of the higher symmetry of space group P-1.", "Against the structure on which the magnetic orders were first compared, the lowest one's relaxation strains the crystal by up to 1.7% and shifts atoms by up to 0.04 Å."]}, "run_times": {"this_property": ["HSE06 single point with band energies (20 atoms, 48 k-points, bands at 12 k-points, spin-polarised): 94 s on 16 vCPUs (AMD EPYC)."]}}